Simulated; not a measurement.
{"fragment": "CH2CCH2", "formula": "C3H4", "face": "tetragonal WSi₂(112)", "about": "Part of a network of reactions for the thermal atomic layer deposition of WSi2 on itself. The slab was cut from the crystal at rev-vdW-DF2's lattice (a = 3.226, c = 7.858 Å), and is 8.4 Å thick, with its lowest 57% of atoms held and Si outermost. In rev-vdW-DF2 it had the lowest surface energy of 19 endings of 9 low-index faces that aren't polar, each in its smallest cell, at chemical potentials midway between those of the film's equilibria with its two neighbouring solids. In rev-vdW-DF2's tests of this slab with Cl, CO and an adatom, a finer k-mesh than the energies' moved an energy of adsorption by up to 0.005 eV (0.3%), a wider cell (where the site was the same) by 0.04 eV (2.4%), and more held layers by 0.09 eV (5.5%), where the percentages are of those energies' mean size. Its outer atoms shift off their symmetric places, in patterns that lie within 0.02 eV a cell of one another. The film is taken to be this form of the crystal, though it may grow in another, or be amorphous.", "method": "Plane-wave PAW DFT. rev-vdW-DF2 made the structures and vibrations, from starts that learned potentials proposed, and r²SCAN+rVV10, optB88-vdW and RPBE are single points on those structures. optB88-vdW is close kin to rev-vdW-DF2, so their agreement shows little, and RPBE has no dispersion, so it binds large fragments too weakly. A star marks what is adsorbed. Each fragment is alone in its cell on a clean face, where a film that grows is crowded and rough. Energies are electronic, with no zero-point energy unless they say so. The slab is W24Si60, with its lowest 48 atoms held, in a cell of 1.24 nm² by 25 Å, with a dipole correction. Its k-mesh is 2×2 shifted for structures and 3×3 for energies, which are extrapolated from a Gaussian smearing of 0.2 eV. Each energy had a search for lower electronic states. rev-vdW-DF2's also tested for a magnet, and the other methods have spin only where it found one. Free molecules and solids were relaxed in rev-vdW-DF2 too, in cells and meshes of their own, and each method has one cutoff for them and the slab. Atoms count as bonded within 1.22 times the sum of their covalent radii plus 0.1 Å, and hollows of different stacking aren't told apart. Wavenumbers are with the slab held still, so by the reduced mass the stretch of a bond to one of its atoms is too low, by up to about half where that atom is much the lighter.", "search": "The learned potential PET-MAD relaxed 112 starts, which were made by docking it at random sites. It then tried 64 changes to the lowest. Another learned potential relaxed 144 more starts. DFT relaxed 5 of the proposed structures.", "known_errors": ["Against 9 binding energies of H, O and small molecules on Ru, Rh and Ir, derived from measurements, the mean absolute error was 0.33 eV (29% of the mean size) in rev-vdW-DF2, 0.49 (43%) in r²SCAN+rVV10, 0.33 (29%) in optB88-vdW and 0.29 (25%) in RPBE. In rev-vdW-DF2, all of them were too strong. RPBE's error is mostly that of NH₃ and two alkanes, which it binds too weakly or not at all. In rev-vdW-DF2, 7 differences between them of over 0.2 eV (0.61 on average) were 25% off, and 100% had the right sign. So rev-vdW-DF2 missed our pass mark (0.2 eV and 25%, with differences under 50% off and 85% right in sign). Trends between faces are barely tested. No measured case had a halogen, a precursor or a large ligand, or was on Mo or a compound.", "A random 75 early fragments were searched again, about three times as hard and from another seed. In rev-vdW-DF2 that found a state over 0.1 eV lower (3% of a mean formation energy) in 6 of them, by at most 0.8 eV. The larger ones among them had had about 50 to 65 starts on PET-MAD, where later ones have 112."], "first_starts_that_became_something_else_on_PET-MAD": {"cyclo[CCH2CH2]*": 2}, "adsorption_energy_eV": {"reaction": "CH2CCH2(g) → CH2CCH2*", "rev-vdW-DF2": -2.0, "r²SCAN+rVV10": -2.21, "optB88-vdW": -1.95, "RPBE": -1.27, "range": "0.94 eV, 51% of their mean size (0.26 eV without RPBE)", "signs": "agree"}, "formation_energy_eV": {"reaction": "3 CH4(g) → CH2CCH2* + 4 H2(g)", "rev-vdW-DF2": 2.7, "r²SCAN+rVV10": 2.99, "optB88-vdW": 2.69, "RPBE": 3.58, "range": "0.89 eV, 30% of their mean size (0.30 eV without RPBE)", "signs": "agree"}, "desorption": {"about": "Whole, by detailed balance with an ideal gas, assuming that every collision sticks with no barrier, on 15 sites a nm². It may react sooner. The adsorbate's atoms vibrate harmonically on a rigid slab, with imaginary modes and those under 50 cm⁻¹ raised to that, which understates the entropy of what is loosely bound.", "°C": [200, 300, 400], "rev-vdW-DF2_zero_point_change_on_adsorbing_eV": 0.07, "free_energy_of_adsorption_at_10_Pa_eV": {"rev-vdW-DF2": [-0.65, -0.37, -0.09], "r²SCAN+rVV10": [-0.85, -0.57, -0.3], "optB88-vdW": [-0.6, -0.32, -0.04], "RPBE": [0.09, 0.37, 0.64]}, "log10_rate_constant_per_s": {"rev-vdW-DF2": [-2.8, 0.8, 3.3], "r²SCAN+rVV10": [-5.0, -1.0, 1.8], "optB88-vdW": [-2.2, 1.3, 3.7], "RPBE": [5.1, 7.3, 8.8], "range": [10.1, 8.3, 7.0], "range_without_RPBE": [2.8, 2.3, 1.9]}}, "in_rev-vdW-DF2": {"bonded": "C to 1 Si (×3)", "bonds_to_the_slab_Å": {"C1–Si(s)": [1.94], "C4–Si(s)": [1.83], "C5–Si(s)": [1.94]}, "own_bonds_Å": {"C1–H2": 1.1, "C1–H3": 1.1, "C1–C4": 1.5, "C4–C5": 1.5, "C5–H6": 1.1, "C5–H7": 1.1}, "bader_charge_e": -1.87, "bader_charges_e": {"C1": -0.59, "H2": 0.02, "H3": 0.04, "C4": -0.8, "C5": -0.59, "H6": 0.02, "H7": 0.04}, "work_function_eV": {"clean": 4.63, "with_it": 4.24}, "largest_move_of_a_slab_atom_Å": 0.3, "wavenumbers_cm-1": "124 158 289 337 476 512 589 643 662 926 935 1018 1026 1121 1142 1351 1363 2909 2912 2967 2969", "poses_and_their_eV_above_it_on_the_structures_mesh": [["C to 1 Si (×3)", 0.0], ["C to 1 Si (×2); C to 1 Si and 1 W", 0.03], ["C to 1 Si (×2); C to 2 Si", 0.15], ["C to 1 Si and 1 W (×2); C to 1 Si", 0.2], ["C to 1 Si (×2)", 0.24]], "structure_Å": "C1 0.00 0.00 1.77; H2 0.65 0.71 2.31; H3 -0.21 -0.87 2.41; C4 -1.26 0.62 1.25; C5 -1.88 1.87 1.78; H6 -1.17 2.52 2.32; H7 -2.74 1.66 2.43; Si(s) 0.78 -0.59 0.09; Si(s) -1.92 -0.03 -0.33; Si(s) -2.45 2.64 0.09"}, "run_times": ["a search for a fragment's poses with the learned potential PET-MAD (91 atoms): 555 s on 16 vCPUs (AMD EPYC).", "relaxations with a learned potential, and not DFT (91 atoms): 27 s on one shared H100.", "rev-vdW-DF2 relaxation of a slab, 6 runs (84 to 91 atoms): 26 to 173 s each on 16 vCPUs (AMD EPYC, Intel Xeon).", "rev-vdW-DF2 single point on a slab, with a search for lower electronic states, 4 runs (84 to 91 atoms): 16 to 482 s each on 16 vCPUs (AMD EPYC).", "r²SCAN+rVV10 single point on a slab, with a search for lower electronic states, 2 runs (84 to 91 atoms): 82 to 105 s each on 16 vCPUs (AMD EPYC).", "optB88-vdW single point on a slab, with a search for lower electronic states, 2 runs (84 to 91 atoms): 29 to 45 s each on 16 vCPUs (AMD EPYC).", "RPBE single point on a slab, with a search for lower electronic states, 2 runs (84 to 91 atoms): 19 to 40 s each on 16 vCPUs (AMD EPYC, Intel Xeon).", "rev-vdW-DF2 force constants of an adsorbate by finite differences in the DFT code, 2 runs (91 atoms): 324 to 364 s each on 16 vCPUs (AMD EPYC, Intel Xeon)."]}